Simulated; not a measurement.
{"formula": "C3H16N6O2S3", "space_group": "C2/c", "property": "band gap under pressure", "method": {"name": "r²SCAN+rVV10, from cells of slightly less and more volume with the shape and atoms relaxed, at 0 K", "program": "dft", "known_error": "In our tests of r²SCAN on nine mostly stiff crystals without moments, the gap's dE/d ln V was on average 1.0 eV from the measured one and its dE/dP 7 meV per GPa, though a soft crystal's error per GPa can be many times that."}, "notes": ["Its molecules, chains or layers are only weakly bound to one another, so the modulus, and any slope per GPa, is rough.", "The remaining notes are on the crystal's structure and ground state.", "In a crystal of molecules, the gap in r²SCAN+rVV10 was typically 35 to 45% narrower than by G₀W₀ in our tests."], "caution": "Some of these results are doubtful; see the notes after them.", "structure": {"cell": {"a": 7.912, "b": 8.72, "c": 16.414, "beta": 88.11}, "sites": [["C", "4e", 0, 0.1841, 0.25], ["C", "8f", 0.1251, 0.1386, 0.5637], ["H", "8f", 0.0079, 0.2257, 0.0305], ["H", "8f", 0.1122, 0.3987, 0.1181], ["H", "8f", 0.127, 0.0109, 0.7794], ["H", "8f", 0.1441, 0.086, 0.4434], ["H", "8f", 0.1952, 0.4762, 0.9624], ["H", "8f", 0.2115, 0.464, 0.3606], ["H", "8f", 0.2364, 0.1612, 0.2953], ["H", "8f", 0.2725, 0.3137, 0.0873], ["O", "8f", 0.1725, 0.3677, 0.0678], ["N", "8f", 0.084, 0.1515, 0.4862], ["N", "8f", 0.1308, 0.1055, 0.2771], ["N", "8f", 0.2442, 0.0377, 0.5823], ["S", "4e", 0, 0.3816, 0.25], ["S", "8f", 0.0244, 0.2461, 0.6382]], "relaxed_in": "r²SCAN+rVV10", "starting_structure": "a calculated one from the Materials Project"}, "values": {"gap_slope_with_pressure_meV_per_GPa": 0.1, "gap_slope_with_log_volume_eV": 0.0, "least_direct_gap_slope_with_log_volume_eV": 0.21, "hydrostatic_bulk_modulus_GPa": 17.2}, "ground_state": {"method": "r²SCAN+rVV10", "program": "dft", "energy_above_hull_meV_per_atom": 30, "band_gap_eV": 3.99, "magnetic_order": "none"}, "notes_on_the_results": {"notes": ["With 2% less and more volume (steps of 0.02 in ln V), and the shape and atoms relaxed, the pressure changes by +0.37 and −0.32 GPa, which is a bulk modulus of 17.2 GPa. Each 1% of volume changes a by 0.39%, b by 0.34% and c by 0.26%, and the angles too.", "The r²SCAN+rVV10 gap changes by −1 meV when squeezed and by −1 meV when stretched, so dE/d ln V is 0.00 eV and dE/dP is 0.1 meV per GPa. The two sides differ, so that slope is rough.", "The least direct gap changes by −5 meV when squeezed and by +4 meV when stretched, so its dE/d ln V is 0.21 eV and its dE/dP is −12.3 meV per GPa.", "A slope of under 1 eV in the volume is within the method's error, so even its sign is unsure."]}, "run_times": {"this_property": ["r²SCAN+rVV10 relaxation in a fixed cell, 9 runs (60 atoms, 96 k-points): from 26 s (1 step) to 96 s (7 steps) on 16 vCPUs (Intel Xeon), summing to 8.4 min.", "r²SCAN+rVV10 single point with band energies, 3 runs (60 atoms, 16 k-points, bands at 29 k-points): 11 to 22 s each on 16 vCPUs (Intel Xeon), summing to 51 s.", "Together these used 2.5 vCPU-hours."]}}